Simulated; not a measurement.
{"formula": "La6Ir4Pd", "space_group": "I-42m", "property": "electric field gradients and quadrupole couplings", "method": {"name": "r²SCAN", "program": "our DFT code", "known_error": "These runs use's own PAW data, which differ from the ground state's."}, "notes": ["The gradients are for atoms at rest. Vzz is the tensor's principal value of largest size. A coupling is the size of eQVzz/h, for the isotope's tabulated quadrupole moment Q (Stone, IAEA, INDC(NDS)-0833, 2021). A site's number counts its element's sites in the structure's order.", "Spin–orbit coupling is left out, which can move the gradients at and beside Ir. In our tests it moved some heavy elements' by next to nothing, and Bi's in Bi₂Se₃ by over half."], "caution": "Some of these results are doubtful; see the notes after them.", "structure": {"cell": {"a": 5.854, "c": 16.509}, "sites": [["La", "4c", 0, 0.5, 0], ["La", "8i", 0.2334, 0.2334, 0.3214], ["Ir", "8i", 0.2301, 0.2301, 0.1385], ["Pd", "2a", 0, 0, 0]], "relaxed_in": "r²SCAN", "starting_structure": "a calculated one from the Alexandria database"}, "values": {"sites": {"La1": {"Vzz_1e21_V_per_m2": 7.7, "asymmetry": 0.6, "isotope": "139La", "quadrupole_coupling_size_MHz": 38.4, "highest_NQR_line_MHz": 7.9}, "La2": {"Vzz_1e21_V_per_m2": 9.01, "asymmetry": 0.72, "isotope": "139La", "quadrupole_coupling_size_MHz": 44.9, "highest_NQR_line_MHz": 9.09}, "Ir": {"Vzz_1e21_V_per_m2": -18.0, "asymmetry": 0.4, "Vzz_axis": "towards a neighbouring Pd", "isotope": "191Ir", "quadrupole_coupling_size_MHz": 356, "highest_NQR_line_MHz": 182}, "Pd": {"Vzz_1e21_V_per_m2": -16.1, "asymmetry": 0.0, "isotope": "105Pd", "quadrupole_coupling_size_MHz": 257, "highest_NQR_line_MHz": 77.0}}}, "ground_state": {"method": "r²SCAN", "program": "our DFT code", "energy_above_hull_meV_per_atom": 80, "magnetic_order": "none"}, "notes_on_the_results": {"notes": ["By Löwdin's projections in our DFT code, Ir's d orbitals hold 8.16 electrons, and dxy + dx²−y² − (dxz + dyz)/2 − dz² is +0.01, with z along the axis of Vzz. These counts move charge from anions to cations, so they compare only between sites with like neighbours, and to about 0.03 electron. A positive imbalance makes Vzz more positive, but uneven p orbitals, which aren't counted, often outweigh it.", "The gradient at Pd is what is left of large parts that cancel. In our repeats of gradients over 0.3 × 10²¹ V/m² that passed our other checks, our DFT code's and VASP's sizes differed by over a quarter at 3 of 36 sites of Pd.", "The gradient at Ir is less sure than the known error says.", "At La1, La2 and Pd, a coarser mesh of k-points may change the gradient by up to a quarter, or by 0.04 × 10²¹ V/m² where it is small."]}, "run_times": {"this_property": ["Our DFT code, r²SCAN single point with electric field gradients (11 atoms, 800 k-points): 4.1 min on 4 vCPUs (Intel Xeon).", "Our DFT code, r²SCAN single point with electric field gradients on a coarser k-mesh as a check (11 atoms, 288 k-points): 93 s on 4 vCPUs (Intel Xeon).", "Our DFT code, r²SCAN single point (11 atoms, 288 k-points): 61 s on 4 vCPUs (Intel Xeon).", "Together these used 27 vCPU-minutes."]}}